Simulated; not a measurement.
{"formula": "MgScGaS4", "space_group": "Pnma", "property": "spin–orbit splittings at the band edges", "method": {"name": "r²SCAN with spin–orbit coupling", "program": "dft", "known_error": "In our tests on 11 semiconductors with no atom heavier than tellurium, r²SCAN's split-off energies were typically 5% under the measured ones (in Carrier and Wei, arXiv:cond-mat/0403409), while its gaps are usually too narrow, and its spin splittings have had only one test against measurement (Sakano et al., arXiv:1205.3005)."}, "notes": ["The bands, and so the gap, were made self-consistent with spin–orbit coupling, with no atom moved.", "The crystal has an inversion, which with time reversal keeps every level twofold, so no band's spins are split.", "Coordinates of k are in the reciprocal axes of the conventional cell.", "The remaining notes are on the crystal's structure and ground state.", "The gap in r²SCAN is typically 20 to 30% too narrow, by our tests."], "caution": "Some of these results are doubtful; see the notes after them.", "structure": {"cell": {"a": 12.862, "b": 7.454, "c": 6.085}, "sites": [["Mg", "4c", 0.2339, 0.25, 0.4941], ["Sc", "4a", 0, 0, 0], ["Ga", "4c", 0.4097, 0.25, 0.9094], ["S", "4c", 0.0732, 0.25, 0.7495], ["S", "4c", 0.4095, 0.25, 0.2781], ["S", "8d", 0.1657, 0.5101, 0.2437]], "relaxed_in": "r²SCAN", "starting_structure": "a calculated one from the Open Quantum Materials Database"}, "values": {"r²SCAN_gap_without_the_coupling_eV": 2.15, "r²SCAN_gap_with_the_coupling_eV": 2.13, "valence_top_at": "Γ", "conduction_bottom_at": "near k = (0, 0, 0.42)", "valence_spin_splitting_meV": 0, "valence_spin_splitting_coefficient_α_eV_Å": 0, "conduction_spin_splitting_meV": 0, "conduction_spin_splitting_coefficient_α_eV_Å": 0}, "ground_state": {"method": "r²SCAN", "program": "dft", "energy_above_hull_meV_per_atom": 0, "magnetic_order": "none"}, "notes_on_the_results": {"notes": ["Without the coupling, the valence edge at Γ has three levels within 181 meV. With it, the second pair of levels there lies 60 meV lower than the first, and the third 211 meV lower. The closest fit to one threefold level has a split-off energy of 91 meV. That doesn't count as a value, since without the coupling another level lies only 45 meV beyond them, and may be among those pairs.", "Without the coupling, the conduction edge isn't a threefold level that lies clear of the other bands, so it gets no split-off energy."]}, "run_times": {"this_property": ["r²SCAN+SOC single point with band energies (28 atoms, 18 k-points, with a search for the band edges): 31 min on 16 vCPUs (AMD EPYC)."]}}